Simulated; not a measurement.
{"formula": "K4Ti4OBr12", "space_group": "C2/m", "property": "relaxed structure and formation energy", "method": {"name": "r²SCAN+U+rVV10 (U = 1.4 eV on Ti)", "program": "dft", "known_error": "On oxides and halides with a U in our tests, it missed measured formation enthalpies by 0.03 eV per atom and volumes by 2% on average. Its competing phases and elements may have used any of our builds. Put on one zero, their energies agreed within 0.13 meV per atom in nine of ten, but about one magnetic run in fifty ended in another state."}, "notes": ["A learned potential took the relaxation's first steps, and DFT finished it. No distortion of lower symmetry was looked for, except any that an order of spins or orbitals brings, so the crystal may be unstable against one.", "The hull is built from a list of measured and predicted phases of these elements, in the same method. Most of those were relaxed by a learned potential and then loosely by DFT, which in a few left the potential's cell as it was.", "The energies of the metals with a U, and of O₂, F₂ and Cl₂, each have a shift that is fitted to measured formation enthalpies.", "A label such as K1 counts that element's sites, in the structure's order.", "The crystal's structure is within 0.1 Å of space group I4/m.", "The formation energy is relative to bcc K, Ti's fitted energy, O₂'s fitted energy and solid Br₂.", "In our tests on five chlorides and bromides, the gap in r²SCAN with a U was up to 1.5 eV too narrow.", "r²SCAN+U+rVV10 can choose the wrong magnetic order, or give one to a crystal that really has none.", "A U can give moments to a compound with one d electron that really has none, as it does the metal SrVO₃, and VO₂, whose ions really pair."], "caution": "Some of these results are doubtful; see the notes after them.", "structure": {"cell": {"a": 18.14, "b": 7.374, "c": 12.804, "beta": 135.04}, "sites": [["K", "4i", 0.1864, 0, 0.7736], ["K", "4i", 0.4151, 0, 0.6001], ["Ti", "4i", 0.0346, 0, 0.1906], ["Ti", "4i", 0.1563, 0, 0.1264], ["O", "2a", 0, 0, 0], ["Br", "4i", 0.0618, 0, 0.419], ["Br", "4i", 0.356, 0, 0.291], ["Br", "8j", 0.1165, 0.2456, 0.9397], ["Br", "8j", 0.1805, 0.2451, 0.2994]], "relaxed_in": "r²SCAN+U+rVV10 (U = 1.4 eV on Ti)", "before_relaxation": {"source": "a guess, made by putting other elements into another crystal's structure, and relaxing or resizing it with learned potentials", "space_group": "C2/m", "cell": {"a": 18.228, "b": 7.548, "c": 12.895, "beta": 134.96}, "sites": [["K", "4i", 0.1823, 0, 0.7764], ["K", "4i", 0.4272, 0, 0.6129], ["Ti", "4i", 0.042, 0, 0.189], ["Ti", "4i", 0.1512, 0, 0.1333], ["O", "2a", 0, 0, 0], ["Br", "4i", 0.0625, 0, 0.4125], ["Br", "4i", 0.35, 0, 0.2863], ["Br", "8j", 0.1098, 0.2384, 0.9455], ["Br", "8j", 0.1812, 0.2425, 0.3018]]}}, "values": {"formation_energy_eV_per_atom": -1.802, "energy_above_hull_meV_per_atom": 0, "band_gap_eV": 1.3, "gap_is_direct": true, "least_direct_gap_eV": 1.3, "density_g_per_cm3": 3.63, "volume_Å3_per_atom": 28.82, "magnetic_order": "antiferromagnetic", "kind_of_order_is_decided_in_this_method": true, "net_moment_μB_per_formula_unit": 0.0, "dimensions_of_bonding": 3, "is_polar": false, "nearest_neighbours_Å": {"Ti–O": 2.04, "Ti–Br": 2.6, "K–Br": 3.26}, "neighbours": {"K1 and K2": "10 Br at 3.26 to 3.74 Å", "Ti1 and Ti2": "1 O at 2.04 Å, 5 Br at 2.60 to 2.67 Å and 2 Ti at 2.85 to 2.93 Å [TiOBr₅ octahedron, angles 86 to 95°]", "O": "4 Ti at 2.04 Å", "Br1": "1 Ti at 2.60 Å and 4 K (1 at 3.26, 1 at 3.35 and 2 at 3.74 Å)", "Br2": "1 Ti at 2.60 Å and 4 K (1 at 3.29, 1 at 3.32 and 2 at 3.74 Å)", "Br3 and Br4": "2 Ti at 2.64 to 2.67 Å (65 to 67° apart) and 3 K at 3.35 to 3.67 Å"}, "lowest_mixture_of_other_formulas": [{"formula": "K3Ti2Br9", "space_group": "P2_1", "share_of_atoms": 0.333, "formation_energy_eV_per_atom": -1.679, "structure_is_by_analogy": true}, {"formula": "TiBr2", "space_group": "P-3m1", "share_of_atoms": 0.286, "formation_energy_eV_per_atom": -1.465, "structure_is_from": "the Materials Project"}, {"formula": "KBr", "space_group": "Fm-3m", "share_of_atoms": 0.238, "formation_energy_eV_per_atom": -1.979, "structure_is_from": "the Materials Project"}, {"formula": "TiOBr", "space_group": "Pmmn", "share_of_atoms": 0.143, "formation_energy_eV_per_atom": -2.435, "structure_is_from": "the Materials Project"}], "energy_above_that_mixture_meV_per_atom": -5}, "notes_on_the_results": {"notes": ["Through its 1 O and 5 Br, each Ti shares faces with 2 Ti, and a corner with 1 Ti (Ti–O–Ti 180°). That count leaves out K.", "No other structure of this formula was found to lie lower.", "Against the structure on which the magnetic orders were first compared, the lowest one's relaxation shifts atoms by up to 0.10 Å.", "Occupations of the d shells' natural orbitals, out of 1 for each spin, with U = 1.4 eV on Ti: Ti2, majority 0.97, 0.52, 0.22, 0.18, 0.09 and minority 0.19, 0.17, 0.10, 0.07, 0.05; Ti1, majority 0.97, 0.54, 0.22, 0.18, 0.09 and minority 0.19, 0.17, 0.10, 0.07, 0.05.", "The electrons with a U may settle in several states, and this is the lowest that a search found in this cell.", "The band gap is direct, at the zone-boundary point k = (1, 0, 0). The conduction bands are as low at the zone-boundary point k = (1, 0, −0.5), to within 0.01 eV. Here k is in the reciprocal axes of the conventional cell."]}, "run_times": {"relaxation_and_ground_state": ["The learned potential PET-MAD, first guess at the structure, which DFT may not use (21 atoms): 12 s on 4 vCPUs (Intel Xeon).", "r²SCAN+U+rVV10 single point, 28 runs: from 7 s (21 atoms, 36 k-points, light settings) to 1.8 min (42 atoms, 36 k-points, spin-polarised) on 16 vCPUs, summing to 13 min.", "r²SCAN+U+rVV10 single point, 2 runs (21 atoms, 12 k-points, spin-polarised, light settings): 62 to 71 s each on 4 vCPUs (Intel Xeon).", "r²SCAN+U+rVV10 search for the lowest filling of the orbitals, 2 runs (21 atoms, 9 k-points, spin-polarised, light settings): 73 s to 18 min each on 4 vCPUs (Intel Xeon).", "r²SCAN+U+rVV10 single point, 3 runs (21 atoms, spin-polarised): from 46 s (18 k-points) to 72 s (36 k-points, light settings) on 16 vCPUs (Intel Xeon), summing to 2.9 min.", "r²SCAN+U+rVV10 relaxation, 8 runs: from 14 s (21 atoms, 36 k-points, 8 steps) to 1.8 min (21 atoms, 18 k-points, spin-polarised, 14 steps) on 16 vCPUs, summing to 6.2 min.", "r²SCAN+U+rVV10 single point with band energies, 2 runs (21 atoms, 72 k-points, spin-polarised): 80 s (bands at 46 k-points) and 92 s (bands at 10 k-points) on 16 vCPUs (Intel Xeon).", "Together these used 8.1 vCPU-hours."]}}